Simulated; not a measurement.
{"formula": "C4H8Cl2N8Zn", "space_group": "P-1", "property": "electric field gradients and quadrupole couplings", "method": {"name": "r²SCAN+rVV10", "program": "dft", "known_error": "In our tests on 74 crystals, 83 quadrupole couplings of various elements lay typically 10% from the measured ones, and within 25% four times in five, though small ones can be far off."}, "notes": ["The gradients are for atoms at rest. Vzz is the tensor's principal value of largest size. A coupling is the size of eQVzz/h, for the isotope's tabulated quadrupole moment Q (Stone, IAEA, INDC(NDS)-0833, 2021). A site's number counts its element's sites in the structure's order.", "Our tests had no ²H, and no ¹⁴N in a molecule. Where water or a CH₃, NH₃ or NH₄ group turns, a measured coupling is an average, and can be far smaller.", "The remaining notes are on the crystal's structure and ground state.", "In a crystal of molecules, the gap in r²SCAN+rVV10 was typically 35 to 45% narrower than by G₀W₀ in our tests."], "values": {"sites": {"Zn": {"Vzz_1e21_V_per_m2": 2.03, "asymmetry": 0.73, "isotope": "67Zn", "quadrupole_coupling_size_MHz": 5.97, "highest_NQR_line_MHz": 1.65}, "C1": {"Vzz_1e21_V_per_m2": 2.59, "asymmetry": 0.25}, "C2": {"Vzz_1e21_V_per_m2": -3.24, "asymmetry": 0.16}, "C3": {"Vzz_1e21_V_per_m2": 2.62, "asymmetry": 0.26}, "C4": {"Vzz_1e21_V_per_m2": -3.21, "asymmetry": 0.16}, "N1": {"Vzz_1e21_V_per_m2": -7.44, "asymmetry": 0.35, "isotope": "14N", "quadrupole_coupling_size_MHz": 3.68, "highest_NQR_line_MHz": 3.08}, "N2": {"Vzz_1e21_V_per_m2": 1.97, "asymmetry": 0.24, "isotope": "14N", "quadrupole_coupling_size_MHz": 0.975, "highest_NQR_line_MHz": 0.789}, "N3": {"Vzz_1e21_V_per_m2": -8.25, "asymmetry": 0.29, "isotope": "14N", "quadrupole_coupling_size_MHz": 4.08, "highest_NQR_line_MHz": 3.35}, "N4": {"Vzz_1e21_V_per_m2": 2.17, "asymmetry": 0.43, "isotope": "14N", "quadrupole_coupling_size_MHz": 1.07, "highest_NQR_line_MHz": 0.921}, "N5": {"Vzz_1e21_V_per_m2": 7.49, "asymmetry": 0.06, "isotope": "14N", "quadrupole_coupling_size_MHz": 3.7, "highest_NQR_line_MHz": 2.83}, "N6": {"Vzz_1e21_V_per_m2": -8.51, "asymmetry": 0.26, "isotope": "14N", "quadrupole_coupling_size_MHz": 4.2, "highest_NQR_line_MHz": 3.43}, "N7": {"Vzz_1e21_V_per_m2": -7.57, "asymmetry": 0.32, "isotope": "14N", "quadrupole_coupling_size_MHz": 3.74, "highest_NQR_line_MHz": 3.11}, "N8": {"Vzz_1e21_V_per_m2": 7.47, "asymmetry": 0.09, "isotope": "14N", "quadrupole_coupling_size_MHz": 3.69, "highest_NQR_line_MHz": 2.85}, "H1": {"Vzz_1e21_V_per_m2": 3.38, "asymmetry": 0.2, "isotope": "2H", "quadrupole_coupling_size_MHz": 0.234, "highest_NQR_line_MHz": 0.187}, "H2": {"Vzz_1e21_V_per_m2": 3.42, "asymmetry": 0.17, "isotope": "2H", "quadrupole_coupling_size_MHz": 0.237, "highest_NQR_line_MHz": 0.187}, "H3": {"Vzz_1e21_V_per_m2": 3.21, "asymmetry": 0.2, "isotope": "2H", "quadrupole_coupling_size_MHz": 0.222, "highest_NQR_line_MHz": 0.177}, "H4": {"Vzz_1e21_V_per_m2": 3.56, "asymmetry": 0.17, "isotope": "2H", "quadrupole_coupling_size_MHz": 0.246, "highest_NQR_line_MHz": 0.195}, "H5": {"Vzz_1e21_V_per_m2": 3.46, "asymmetry": 0.19, "isotope": "2H", "quadrupole_coupling_size_MHz": 0.239, "highest_NQR_line_MHz": 0.19}, "H6": {"Vzz_1e21_V_per_m2": 3.4, "asymmetry": 0.2, "isotope": "2H", "quadrupole_coupling_size_MHz": 0.235, "highest_NQR_line_MHz": 0.188}, "H7": {"Vzz_1e21_V_per_m2": 3.41, "asymmetry": 0.16, "isotope": "2H", "quadrupole_coupling_size_MHz": 0.236, "highest_NQR_line_MHz": 0.186}, "H8": {"Vzz_1e21_V_per_m2": 3.67, "asymmetry": 0.17, "isotope": "2H", "quadrupole_coupling_size_MHz": 0.254, "highest_NQR_line_MHz": 0.201}, "Cl1": {"Vzz_1e21_V_per_m2": 8.97, "asymmetry": 0.15, "Vzz_axis": "towards a neighbouring Zn", "isotope": "35Cl", "quadrupole_coupling_size_MHz": 17.7, "highest_NQR_line_MHz": 8.9}, "Cl2": {"Vzz_1e21_V_per_m2": 9.98, "asymmetry": 0.26, "Vzz_axis": "towards a neighbouring Zn", "isotope": "35Cl", "quadrupole_coupling_size_MHz": 19.7, "highest_NQR_line_MHz": 9.96}}}, "structure": {"cell": {"a": 5.052, "b": 8.684, "c": 12.185, "alpha": 88.68, "beta": 86.1, "gamma": 86.34}, "sites": [["Zn", "2i", 0.0278, 0.2578, 0.266], ["C", "2i", 0.198, 0.7715, 0.0469], ["C", "2i", 0.3095, 0.028, 0.7018], ["C", "2i", 0.3882, 0.8026, 0.3671], ["C", "2i", 0.4841, 0.1756, 0.0898], ["N", "2i", 0.0358, 0.1824, 0.9049], ["N", "2i", 0.1929, 0.9158, 0.7076], ["N", "2i", 0.264, 0.901, 0.4383], ["N", "2i", 0.2936, 0.1998, 0.1482], ["N", "2i", 0.306, 0.8664, 0.9699], ["N", "2i", 0.3132, 0.635, 0.0751], ["N", "2i", 0.317, 0.6581, 0.3652], ["N", "2i", 0.4155, 0.1572, 0.706], ["H", "2i", 0.1256, 0.8619, 0.4946], ["H", "2i", 0.1197, 0.2424, 0.8409], ["H", "2i", 0.1231, 0.0788, 0.9277], ["H", "2i", 0.1779, 0.6202, 0.4211], ["H", "2i", 0.2206, 0.5697, 0.1341], ["H", "2i", 0.2955, 0.0152, 0.4335], ["H", "2i", 0.4446, 0.5793, 0.3262], ["H", "2i", 0.4913, 0.3895, 0.9432], ["Cl", "2i", 0.2044, 0.2932, 0.4291], ["Cl", "2i", 0.1969, 0.5265, 0.7901]], "relaxed_in": "r²SCAN+rVV10", "starting_structure": "a calculated one from the Open Quantum Materials Database"}, "ground_state": {"method": "r²SCAN+rVV10", "program": "dft", "energy_above_hull_meV_per_atom": 101, "magnetic_order": "none"}, "notes_on_the_results": {"notes": ["By Löwdin's projections, Cl1's p orbital along the axis of Vzz holds 1.83 electrons, and the two across it 1.93 each on average; Cl2's p orbital along the axis of Vzz holds 1.81 electrons, and the two across it 1.95 each on average. These counts move charge from anions to cations, so they compare only between sites with like neighbours, and to about 0.03 electron. In our tests an imbalance of under 0.2 electron followed the gradient poorly."]}, "run_times": {"this_property": ["r²SCAN+rVV10 single point with electric field gradients (46 atoms, 84 k-points): 25 s on 16 vCPUs (Intel Xeon).", "r²SCAN+rVV10 single point (46 atoms, 84 k-points): 44 s on 16 vCPUs (Intel Xeon).", "Together these used 18 vCPU-minutes."]}}